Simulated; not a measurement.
{"formula": "CaSc2TiO6", "space_group": "R3", "property": "point defect", "of": {"defect": "Ti on Sc's site", "site": ["Sc", "3a", 0, 0, 0.2195]}, "method": {"name": "HSE06 supercell at one k-point, with the atoms held where r²SCAN left them after a search in PBEsol, and corrected for its size", "program": "VASP 6.6.1, with our DFT code for the band gap and the permittivities, and pydefect 0.10.1 for the correction"}, "notes": ["Charges from +1 to −1 were calculated, in a supercell of 60 atoms whose images lie 9.5 Å apart. There, at one mean-value k-point, away from Γ, VASP relaxed eleven defect structures with PBEsol, and then, with r²SCAN, the best at each charge that the defect held. A relaxation stops, often at its first step in the second functional, once it is predicted to gain under 4 meV more in the first or 8 meV in the second, and that gain is counted. One that runs out of steps may have up to 50 meV left. The size correction (after Kumagai and Oba) uses a static permittivity of 21 to 22 by axis. Of two sites it is on the one that is lowest at a charge of +1, by 0.49 eV in PBEsol. Its other charges were started only there, and on another site its levels may differ.", "Where Ti has a partly filled d or f shell, its levels are less sure, since its structures and spins come from semilocal functionals, and a hybrid too can misplace such a shell.", "Only the nearest neighbours are listed, so longer bonds may be left out.", "In such a compound of Ti, HSE06's gap may be too wide as well as too narrow, and the levels' depths err with it.", "The remaining notes are on the crystal's structure and ground state.", "In a wide-gap oxide of Ti, V, Nb, Ta, Mo or W, the gap in r²SCAN is typically 0 to 15% below the measured edge of absorption, by our tests."], "caution": "Some of these results are doubtful; see the notes after them.", "structure": {"cell": {"a": 5.356, "c": 14.302}, "sites": [["Ca", "3a", 0, 0, 0], ["Sc", "3a", 0, 0, 0.2195], ["Sc", "3a", 0, 0, 0.7236], ["Ti", "3a", 0, 0, 0.5177], ["O", "9b", 0.0182, 0.3345, 0.1246], ["O", "9b", 0.0786, 0.7088, 0.2828]], "relaxed_in": "r²SCAN", "starting_structure": "a calculated one from the Alexandria database"}, "values": {"host_band_gap_eV": 5.21, "stable_charges": [1, 0], "further_charges_may_be_stable": true, "transition_levels": [{"charges": "+1/0", "above_valence_band_eV": 4.22, "below_conduction_band_eV": 0.99}]}, "ground_state": {"method": "r²SCAN", "program": "our DFT code", "energy_above_hull_meV_per_atom": 74, "magnetic_order": "none"}, "notes_on_the_results": {"notes": ["VASP then ran HSE06 on three of the defect's structures and on the perfect cell, with the atoms held. Those are the states that were stable in r²SCAN or might become so, with any other spin that lay lowest in PBEsol but that neither of the two could hold, and the hybrid hasn't tested any other charge. The valence-band top is the perfect cell's highest level, moved by r²SCAN's step from its k-point to the true top, and the gap of 5.2 eV is HSE06's by our DFT code.", "The study in r²SCAN has these doubts. At a charge of −1, but for the move of the conduction-band bottom to HSE06's, electrons are bound hardly more deeply than in the perfect crystal, if at all, and may lie on the host. So that charge isn't counted. Whether a charge more negative than 0 is stable isn't known, since that turns on an energy that this method can't give. The hybrid ran only on its structures, so a level beside a charge of −1 isn't settled here either.", "As the Fermi level rises through the gap, the defect's charge goes from +1 to 0. (+1/0) lies 4.22 eV above the valence-band top and 0.99 eV below the conduction-band bottom. No negative state was found to be stable in the gap (though the crossing (0/−1) lies only 0.21 eV inside the conduction band).", "Counting from the valence-band top, the study from r²SCAN's energies, in the same gap, has (+1/0) at 4.21 eV; (0/−1) at 4.81 eV. Not all of that study's levels are settled.", "At a charge of +1, it has 6 O at 1.87 to 2.15 Å, where Sc had 6 O at 2.02 to 2.21 Å. At a charge of 0, with one unpaired electron and 79% of the atoms' spin on one Ti, it has 6 O at 1.93 to 2.15 Å, where Sc had 6 O at 2.02 to 2.21 Å.", "At a charge of 0, HSE06 leaves a force of 0.9 eV/Å, net of any in the perfect cell, on an atom, so that state might gain up to some tenths of an eV by relaxing."], "on_the_method": {"known_error": "This sort of defect wasn't checked systematically, but donors' levels deeper than 0.1 eV were 0.3 eV from measured ones on average, and anion vacancies' 0.5 eV."}}, "run_times": {"this_property": ["Our DFT code, r²SCAN single point (10 atoms, 98 k-points): 8 s on 4 vCPUs (Intel Xeon).", "Our DFT code, HSE06 single point with band energies (10 atoms, 50 k-points, bands at 3 k-points): 33 s on 16 vCPUs (AMD EPYC).", "Our DFT code, r²SCAN single point with band energies (10 atoms, 196 k-points, bands at 4 k-points): 16 s on 4 vCPUs (AMD EPYC).", "Our DFT code, r²SCAN DFPT Γ-point phonons, permittivity and Born charges with their ground state (10 atoms, 98 k-points, further k-points of its own for the field's response): 20 s on 16 vCPUs (AMD EPYC).", "pydefect, finite-size charge corrections, 13 runs: 2 to 3 s each on 4 vCPUs (AMD EPYC), summing to 27 s.", "Its runs, timed or not, include those on the perfect crystal, and the semilocal search for the defect's structures."]}}